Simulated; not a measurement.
{"formula": "La6FeIn2", "space_group": "P-62m", "property": "orbital make-up of the electronic states", "method": {"name": "r²SCAN, with Löwdin's projections of the states", "program": "our DFT code", "known_error": "In our tests on 61 crystals, our DFT code and VASP agreed within 0.05 eV on a centre and 1 point on a share nine times in ten, but another choice of orbitals often changes a share by 10 to 60% of itself, and typically moves a centre by 0.1 eV, or by 0.3 for an early metal's d and 0.7 for a metal's p."}, "notes": ["Our DFT code projects the states on free atoms' orbitals, made orthogonal by Löwdin's method, and our own script averages over energy, so counts and shares are approximate.", "A shell's centre is the mean energy of the middle 80% of its filled states, over all its element's atoms, and its marks are the means around their 10% and 90% points. Its count includes its share of the bonds, so a formally empty shell has one too.", "Energies are from the Fermi level, and states are counted down to −12 eV, or −17 for La 5d, In 5s and In 5p. A shell may have gaps between its marks, so its centre is a mean and needn't be a level. Weight in a distant band can pull a mark far out, and the centre too.", "Densities of states are of both spins, and are converged to about 5%, except beside narrow peaks and in dips. Those at the Fermi level are averaged over about 0.1 eV, so beside a steep edge they take in its tail.", "The rest of the states lies in shells that aren't named, such as most elements' outer s, or in no orbital, as between the atoms. Most metals' empty p shells aren't projected on, so their neighbours' counts and shares take in part of that weight.", "The d shell of La is wide enough to take in part of the neighbours' states, so its weight in the filled states and at the Fermi level can be too high.", "The f shell of La is empty in the free atom, so its count is mixed in from other states, and its weight in the filled states and at the Fermi level depends much on the projection.", "These states are calculated without spin–orbit coupling, which would split In 5p.", "The remaining notes are on the crystal's structure and ground state.", "r²SCAN puts the magnetic metals Cr, Fe and Co too low in energy beside many of their compounds, so one that has been made can seem unstable, most of all where that element is among its competing phases.", "r²SCAN can give a metal moments that are too large, or that the real one lacks, and can choose the wrong order."], "caution": "The crystal's structure or ground state is in some doubt; see the notes after the results.", "values": {"filled_shells": {"La 5d": {"electrons_per_atom": 2.2, "centre_eV": -1.21, "lower_mark_eV": -3.7, "upper_mark_eV": -0.3}, "La 4f": {"electrons_per_atom": 0.1, "centre_eV": -0.8, "lower_mark_eV": -2.6, "upper_mark_eV": -0.2}, "Fe 3d": {"electrons_per_atom": 6.6, "centre_eV": -2.53, "lower_mark_eV": -3.2, "upper_mark_eV": -0.7}, "In 5s": {"electrons_per_atom": 1.2, "centre_eV": -5.14, "lower_mark_eV": -5.6, "upper_mark_eV": -4.4}, "In 5p": {"electrons_per_atom": 2.2, "centre_eV": -1.03, "lower_mark_eV": -2.1, "upper_mark_eV": -0.3}}, "states_at_the_fermi_level_per_eV_per_atom": 0.62, "mean_states_per_eV_per_atom_in_ranges_from_the_fermi_level": {"−1.5 to 0 eV": 1.19, "−0.3 to 0 eV": 0.66, "0 to 0.3 eV": 0.85, "0 to 1.5 eV": 1.29}, "shares_at_the_fermi_level_percent": {"La 5d": 64, "In 5p": 12, "La 4f": 7, "Fe 3d": 6, "the rest": 11}, "states_at_the_fermi_level_per_eV_per_atom_of_its_element": {"La 5d": 0.59, "La 4f": 0.068, "Fe 3d": 0.32, "In 5s": 0.011, "In 5p": 0.33}}, "structure": {"cell": {"a": 8.437, "c": 4.669}, "sites": [["La", "3f", 0.4156, 0, 0], ["La", "3g", 0.774, 0, 0.5], ["Fe", "1a", 0, 0, 0], ["In", "2d", "1/3", "2/3", 0.5]], "relaxed_in": "r²SCAN", "starting_structure": "a calculated one from the Alexandria database"}, "ground_state": {"method": "r²SCAN", "program": "our DFT code", "energy_above_hull_meV_per_atom": 72, "magnetic_order": "antiferromagnetic"}, "notes_on_the_results": {"notes": ["Within 1.5 eV of the Fermi level the density of states, per eV and atom and averaged over about 0.1 eV, is highest (1.94) at the upper end of that range. Within 1.5 eV of the Fermi level it is lowest (0.48) at −1.35 eV.", "The remaining notes are on the crystal's structure and ground state.", "The crystal's relaxation moved far from the starting structure.", "In its magnetic order, a distortion shifts atoms by up to 0.02 Å, which is averaged out in the structure that is given."]}, "run_times": {"this_property": ["Our DFT code, r²SCAN single point with density of states (18 atoms, 5×5×5 k-mesh, 9×9×9 k-mesh for the density of states, spin-polarised): 7.2 min on 16 vCPUs (Intel Xeon)."]}}